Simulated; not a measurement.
{"subject": "Diffusion of one Mg adatom on Si(111), with one CH₃ on each top Si atom", "series": ["Adatoms on Si(111), with one CH₃ on each top Si atom, in which the adatom changes"], "substrate": "The cell has C₉H₃₆Si₅₄ and one adatom, in 11.53 × 11.53 Å at 120°, and is 26.4 Å high. The slab was cut from the bulk crystal, with 3 bilayers and an H-capped back. The lowest bilayer and its H are held. Its lattice constants are r²SCAN+rVV10's. The clean slab was relaxed in each semilocal method, also from one random shake, which found nothing lower by over 0.02 eV.", "method": {"r²SCAN+rVV10": "Plane-wave PAW in the DFT code, with a cutoff of 510 eV (the middle of a smooth one), 2 × 2 k-points centred on Γ, Gaussian smearing of 0.01 eV extrapolated to zero, and a dipole correction. Spin is collinear, with a free moment. Each site and saddle is converged to 0.03 eV/Å on DFT's own forces, and each saddle's DFT curvature along its path is negative or nearly zero, unless a doubt says otherwise. Forces had an SCF tolerance of 1e-6 eV an atom, which is looser than the default. Each energy had the default, and the program's search for lower electronic states.", "rev-vdW-DF2": "Converged in the same way in the same cell, with a cutoff of 510 eV. Its points began at r²SCAN+rVV10's, and it had no search of its own for other sites or paths.", "PBEsol": "Converged in the same way in the same cell, with a cutoff of 510 eV. Its points began at r²SCAN+rVV10's, and it had no search of its own for other sites or paths.", "HSE06+D3(BJ)": "Single points on r²SCAN+rVV10's structures, at 510 eV, with the search for lower electronic states. D3 has its published weights, under which its coefficients can jump along a path, so the barriers are HSE06's without it. Only each route's highest saddle was repeated.", "search": "The learned potential PET-MAD-S v1.6.0, corrected to this case's 33 r²SCAN+rVV10 points, proposed the structures. From 8 unlike places it found 3 sites and traced 3 paths between sites. Exchange with the surface's atoms isn't covered. Those counts may include copies that differ only by a turn of a methyl group. Every energy here is DFT's, but which sites a saddle joins, and the stability of each point in other directions, rest on that corrected potential. Two uncorrected potentials also relaxed starts on and between the surface's caps. DFT tried 4 proposals of theirs, which gave no site under the lowest until then. Routes that stop at a minimum beneath the surface weren't sought.", "left_out": "The energies have no zero-point or thermal part, and no spin–orbit coupling. The cell is neutral, and the surface has no defects but those named."}, "known_errors": ["Against 87 measured barriers on flat faces, mostly of metals, r²SCAN+rVV10's median error is 26% (0.08 eV), more often too high than too low, which misses our mark of 20%. Between cases that share an adatom or a substrate and differ by over 0.1 eV, it has the right order in 169 of 186 pairs, with a mean error of 47% of the mean difference. The measurements have errors too, and those of different laboratories sometimes differ severalfold. Only 9 of them aren't on metals (Ge(001), Si(001), TiO2(110), graphene), and there the median error is 31% (0.09 eV), or 26% in PBEsol.", "Against 26 measured adsorption energies of metal atoms, nearly all on metals, r²SCAN+rVV10's median error is 26% (0.53 eV; always guessing the measured median gives 15%), and it binds too strongly in 21. That misses our mark of 10%.", "A harder search from other starts, begun on another potential, was made for 19 random cases of this sort (4 slower ones, on the less symmetric faces above all, had not ended, and may do worse). It changed 1 of 18 barriers by over 0.03 eV (+0.12 eV), and 3 more had a value in only one of the searches. Rearranged structures are only met by chance, and it met one over 0.1 eV below the usual search's lowest in 4 of those cases. In one its lowest site was 0.1 eV (3%) lower.", "Thicker or wider slabs of this sort weren't tried with an adatom."], "meanings": "An adsorption energy is from the clean slab and the free atom, and is negative where the atom binds. A barrier for hopping is the highest saddle on the lowest route that was found from the adatom's lowest site to a copy of it, less that site's energy. A structure counts as rearranged, and not as a site, if an atom of the slab has left its place, or if the adatom lies over 2 Å below where it would touch the slab from above (by covalent radii). The capping C isn't counted in that height, so a site may lie between the caps or under them. At a site no such C has come off the slab. Hydrogen isn't counted in that height, and at a site the hydrogens may have turned, and one may have left its atom, by up to 4.2 Å.", "doubts": ["Some of these results are doubtful; see the notes after them."], "energies_eV": {"barrier for hopping, in the easiest direction": {"r²SCAN+rVV10": 0.003, "rev-vdW-DF2": 0.003, "PBEsol": 0.003, "HSE06": 0.0}, "adsorption energy": {"r²SCAN+rVV10": -0.112, "rev-vdW-DF2": -0.121, "PBEsol": -0.052, "HSE06+D3(BJ)": -0.216}, "adsorption energy in a structure with a surface bond to H opened": {"r²SCAN+rVV10": 0.023, "rev-vdW-DF2": 0.305, "PBEsol": 0.224}}, "agreement_between_methods": ["The barrier for hopping spans 0.003 eV among these 4 methods.", "The adsorption energy spans 0.164 eV among these 4 methods, or 131% of their mean size.", "The adsorption energy in a structure with a surface bond to H opened spans 0.282 eV among these 3 methods, or 153% of their mean size.", "They agree on the sign of each energy that more than one of them gives."], "rates_per_second": {"about": "At 25, 100, 250 and 400 °C, for crossing one copy of that saddle from the site that its barrier counts from, by transition-state theory with no tunnelling or recrossing. The prefactors haven't been checked against measurements, and an error of 0.1 eV in a barrier changes a rate 49-fold at 25 °C and 5.6-fold at 400 °C.", "hopping, in the easiest direction": {"prefactor": "6.2e12, 7.8e12, 1.1e13, 1.4e13 (assumed to be kT/h, so these rates may be tenfold off or more)", "note": "The barrier is under 3 kT from 25 °C in r²SCAN+rVV10, rev-vdW-DF2, PBEsol and HSE06. The motion is then no longer by separate hops, and the rate is only a scale.", "r²SCAN+rVV10": "5.5e12, 7.1e12, 1.0e13, 1.3e13", "rev-vdW-DF2": "5.5e12, 7.1e12, 1.0e13, 1.3e13", "PBEsol": "5.5e12, 7.1e12, 1.0e13, 1.3e13", "HSE06": "6.2e12, 7.8e12, 1.1e13, 1.4e13", "fastest_over_slowest": "1.1, 1.1, 1.1, 1.1"}}, "routes_in_r²SCAN+rVV10": {"barrier for hopping, in the easiest direction": "Routes of this height span the whole plane. On the corrected potential one of them has 5 moves, of 1.1, 0.9, 0.5, 0.9 and 1.1 Å, and advances by (-1.9, 3.3) Å."}, "sites_and_saddles_in_r²SCAN+rVV10": {"lowest site": {"nearest_neighbours_A": "2 H at 3.51, 1 H at 3.52, 1 H at 3.92, 1 H at 3.93, 1 H at 3.94, 2 C at 4.19, 1 C at 4.20", "height_over_the_clean_slab's_outermost_atom_A": 3.16, "most_displaced_atom_of_the_slab_but_any_H_that_keeps_its_bond": "C, by 0.00 Å", "adatom's_Bader_charge_e": 0.05, "adatom's_Hirshfeld_moment_muB": 0.0, "highest_filled_and_lowest_empty_level_at_the_sampled_k_points_from_the_vacuum_eV": {"r²SCAN+rVV10": [-4.03, -2.8], "HSE06+D3(BJ)": [-4.3, -2.64]}, "atoms_around_the_adatom_A": "Mg 0.00 0.00 0.00; H 0.91 -1.20 -3.17; H -1.51 -0.15 -3.17; H 0.61 1.42 -3.17; H -1.31 -1.91 -3.16; H 2.33 -0.15 -3.16; H -1.01 2.12 -3.16; C -1.92 -1.09 -3.56; C 1.92 -1.09 -3.56"}, "saddle of the hop": {"energy_over_the_lowest_site_eV": 0.003, "nearest_neighbours_A": "1 H at 3.39, 1 H at 3.49, 1 H at 3.75, 1 H at 3.84, 1 C at 4.07, 1 C at 4.15, 1 H at 4.17, 1 H at 4.23, 1 H at 4.30, 1 H at 4.36", "height_over_the_clean_slab's_outermost_atom_A": 3.22, "most_displaced_atom_of_the_slab_but_any_H_that_keeps_its_bond": "C, by 0.01 Å", "adatom's_Bader_charge_e": 0.04, "adatom's_Hirshfeld_moment_muB": 0.0, "highest_filled_and_lowest_empty_level_at_the_sampled_k_points_from_the_vacuum_eV": {"r²SCAN+rVV10": [-4.02, -2.79], "HSE06+D3(BJ)": [-4.3, -2.63]}, "adatom's_rough_share_of_the_motion_along_the_path": 1.0, "atoms_around_the_adatom_A": "Mg 0.00 0.00 0.00; H -0.29 -0.98 -3.23; H 0.21 1.29 -3.23; H 1.82 0.59 -3.23; H -2.01 0.59 -3.22; C 1.22 1.41 -3.62; C -0.70 -1.92 -3.62; H -1.71 -2.03 -3.22"}, "structure with a surface bond to H opened": {"found": "Apart from the search, by a relaxation that began with the atom inside such a bond. Here one C–H bond has gone from 1.09 to 3.72 Å, with that H 1.71 Å from the adatom. Any other method relaxed this structure.", "nearest_neighbours_A": "1 H at 1.71, 1 C at 2.11", "height_over_the_clean_slab's_outermost_atom_A": 0.92, "most_displaced_atom_of_the_slab_but_any_H_that_keeps_its_bond": "H, by 2.96 Å, with its neighbours 1 Mg at 1.71 Å", "adatom's_Hirshfeld_moment_muB": 0.0, "atoms_around_the_adatom_A": "Mg 0.00 0.00 0.00; H -0.69 0.43 1.51; C 1.60 -0.59 -1.24; H -2.02 0.36 -0.98; H -1.51 -1.39 -1.04; H 0.57 2.01 -1.07; H 2.37 0.14 -0.94; H 1.98 -1.56 -0.89; C -2.24 -0.64 -1.37; H -1.19 2.30 -0.89; C -0.27 2.66 -1.35; H 0.09 -2.98 -0.95; H -3.19 -0.92 -0.92; Si 1.56 -0.61 -3.12; H -0.06 3.63 -0.90; H 2.56 2.60 -0.87; Si -2.28 -0.62 -3.29; Si -0.33 0.48 -4.02; C -0.35 -3.92 -1.31; H -3.56 1.91 -0.91"}}, "clean_surface": {"band_edges_on_a_Γ_centred_3x3_mesh_from_the_vacuum_eV": {"r²SCAN+rVV10": [-3.96, -2.72], "HSE06+D3(BJ)": [-4.23, -2.56]}, "the_same_at_the_k_points_of_the_adatom's_runs,_which_can_miss_the_edges": {"r²SCAN+rVV10": [-3.96, -2.73], "HSE06+D3(BJ)": [-4.23, -2.56]}}, "free_atom": {"moment_muB": {"r²SCAN+rVV10": 0.0, "rev-vdW-DF2": 0.0, "PBEsol": 0.0, "HSE06+D3(BJ)": 0.0}}, "notes_on_the_results": {"doubts": ["The search's lowest site opens no bond of the surface's caps. A separate start, with the atom inside one of the surface's bonds to H, ended with one C–H bond open, 0.13 eV higher in r²SCAN+rVV10. That is only a local minimum, and other such structures, which can be far lower, weren't sought.", "A barrier this small isn't resolved, and says only that the surface is flat to within about 0.01 eV."]}, "run_times": ["r²SCAN+rVV10 relaxation of a clean slab (99 atoms): 86 s on 16 vCPUs (AMD EPYC).", "search for sites and paths on the learned potential PET-MAD-S v1.6.0 (100 atoms): 118 s on 8 vCPUs (AMD EPYC).", "r²SCAN+rVV10 single points that steer the search in the DFT code, 11 runs (100 atoms): 25 to 201 s each on 16 vCPUs (AMD EPYC, Intel Xeon).", "search for sites and paths on the learned potential PET-MAD-S v1.6.0, corrected to the DFT points so far, 5 runs (100 atoms): 186 to 302 s each on 8 vCPUs (AMD EPYC, Intel Xeon).", "r²SCAN+rVV10 points that settle a minimum, and its search for lower states, in the DFT code, 8 runs (100 atoms): 176 to 1,144 s each on 16 vCPUs (AMD EPYC, Intel Xeon).", "r²SCAN+rVV10 points that settle a saddle, and its search for lower states, in the DFT code, 4 runs (100 atoms): 233 to 348 s each on 16 vCPUs (AMD EPYC, Intel Xeon).", "search for sites between the caps, on the learned potential PET-MAD-S v1.6.0 (100 atoms): 56 s on 16 vCPUs (AMD EPYC).", "search for sites between the caps, on the learned potential PET-OMat-S v1.0.0 (100 atoms): 234 s on 16 vCPUs (AMD EPYC).", "r²SCAN+rVV10 single point of a clean slab, with the search for lower states, in the DFT code (99 atoms): 66 s on 16 vCPUs (AMD EPYC).", "r²SCAN+rVV10 states of a free atom in the DFT code (1 atoms): 47 s on 8 vCPUs (AMD EPYC).", "r²SCAN+rVV10 single point of a clean slab, for its band edges, in the DFT code (99 atoms): 8 s on one H200.", "rev-vdW-DF2 relaxation of a clean slab, 2 runs (99 atoms): 27 to 141 s each on 16 vCPUs (AMD EPYC).", "rev-vdW-DF2 points that settle a minimum, and its search for lower states, in the DFT code (100 atoms): 43 s on one H100.", "PBEsol relaxation of a clean slab, 2 runs (99 atoms): 20 to 105 s each on 16 vCPUs (AMD EPYC, Intel Xeon).", "PBEsol points that settle a minimum, and its search for lower states, in the DFT code (100 atoms): 29 s on one H100.", "r²SCAN+rVV10 single points for the adatom's vibrations in the DFT code, 2 runs (100 atoms): 75 to 113 s each on 16 vCPUs (Intel Xeon).", "rev-vdW-DF2 single point of a clean slab, with the search for lower states, in the DFT code (99 atoms): 82 s on 16 vCPUs (AMD EPYC).", "rev-vdW-DF2 states of a free atom in the DFT code (1 atoms): 17 s on 8 vCPUs (AMD EPYC).", "rev-vdW-DF2 points that settle a minimum, and its search for lower states, in the DFT code, 3 runs (100 atoms): 95 to 178 s each on 16 vCPUs (AMD EPYC).", "rev-vdW-DF2 points that settle a saddle, and its search for lower states, in the DFT code, 3 runs (100 atoms): 121 to 223 s each on 16 vCPUs (AMD EPYC, Intel Xeon).", "PBEsol single point of a clean slab, with the search for lower states, in the DFT code (99 atoms): 137 s on 16 vCPUs (Intel Xeon).", "PBEsol states of a free atom in the DFT code (1 atoms): 8 s on 8 vCPUs (AMD EPYC).", "PBEsol points that settle a minimum, and its search for lower states, in the DFT code, 3 runs (100 atoms): 68 to 171 s each on 16 vCPUs (AMD EPYC, Intel Xeon).", "PBEsol points that settle a saddle, and its search for lower states, in the DFT code, 3 runs (100 atoms): 91 to 172 s each on 16 vCPUs (AMD EPYC).", "HSE06+D3(BJ) single point of a clean slab, with the search for lower states, in the DFT code (99 atoms): 576 s on 32 vCPUs (AMD EPYC 9755).", "HSE06+D3(BJ) states of a free atom in the DFT code (1 atoms): 50 s on 8 vCPUs (AMD EPYC 9755).", "HSE06+D3(BJ) single point of a clean slab, for its band edges, in the DFT code (99 atoms): 78 s on 32 vCPUs (AMD EPYC 9755).", "HSE06+D3(BJ) single points, with the search for lower states, in the DFT code (100 atoms): 831 s on 32 vCPUs (AMD EPYC 9755)."]}